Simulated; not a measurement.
{"formula": "ZrAu3", "space_group": "Pmmn", "property": "surface energy and work function", "of": {"face": "(0 2 1)", "termination": "ZrAu3, with ZrAu3 at 0.85 Å beneath it as cut"}, "method": {"name": "r²SCAN on a slab", "program": "dft", "known_error": "In our r²SCAN tests, work functions were 0.2 eV too low on average and up to 0.7 (37 faces of 16 crystals), and five elements' mean surface energies within 21% of measurement; compounds' are untested."}, "notes": ["The surface stress is rough: in our test on one face of a metal, it went from 0.8 to 1.9 N/m with the mesh and the thickness.", "The cut breaks 21.4 Au–Au (2.87 to 3.10 Å) and 21.4 Zr–Au (2.90 to 3.06 Å) bonds per nm², for the two new faces together.", "The slab is bare and stoichiometric. A learned potential (PET-OMat) chose its cut and starting positions, from which r²SCAN relaxed it. A reconstruction may have been missed, and no other thickness was tried.", "The values leave out spin–orbit coupling."], "structure": {"origin_choice": 2, "cell": {"a": 4.841, "b": 6.129, "c": 4.923}, "sites": [["Zr", "2a", 0.25, 0.25, 0.1612], ["Au", "2b", 0.25, 0.75, 0.16], ["Au", "4e", 0.25, 0.5032, 0.6646]], "relaxed_in": "r²SCAN", "starting_structure": "a calculated one from the Materials Project", "slab": {"atoms": 32, "thickness_A": 10.4, "surface_cell": {"a": 4.84, "b": 11.6, "gamma": 90.0}}}, "values": {"surface_energy_J_per_m2": 1.16, "work_function_eV": 4.51, "tensile_surface_stress_averaged_over_directions_N_per_m": 1.7, "outer_atoms_move_out_from_slab_middle_A": {"Zr": -0.33, "Au": {"least": -0.14, "greatest": -0.03}}}, "ground_state": {"method": "r²SCAN", "program": "dft", "energy_above_hull_meV_per_atom": 0, "magnetic_order": "none"}, "run_times": {"this_property": ["The learned potential PET-OMat, first guess at the structure, which DFT may not use (8 atoms): 15 s on 4 vCPUs (AMD EPYC).", "The learned potential PET-OMat, screening and relaxations of candidate slabs, 3 runs (at most 112 atoms): from 54 s (1 face) to 2.0 min (13 faces) on 16 vCPUs (AMD EPYC), summing to 4.0 min.", "r²SCAN relaxation in a fixed cell, 5 runs (cell with vacuum): from 59 s (24 atoms, 48 k-points, 4 steps) to 3.0 min (48 atoms, 32 k-points, 5 steps) on 16 vCPUs (AMD EPYC), summing to 8.6 min.", "r²SCAN single point, 9 runs: from 15 s (8 atoms, 1,512 k-points) to 3.1 min (48 atoms, 72 k-points, cell with vacuum) on 16 vCPUs (AMD EPYC), summing to 9.4 min.", "Together these used 5.9 vCPU-hours.", "These runs were for 5 cuts of its faces together."]}}